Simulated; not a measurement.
{"material": "amorphous Hf₀.₉La₀.₁O₁.₉₅ on GaN", "family": "amorphous insulators on GaN and silicon carbide", "design": {"channel": "GaN", "host": "Hf", "guest": "La", "share": 0.1, "nitrogen": 0}, "what": "one periodic stack of amorphous Hf₀.₉La₀.₁O₁.₉₅ and GaN(0001), with two interfaces", "formula": "Ga120Hf32La4H18N120O79", "method": "Quenched from the melt with the learned potential PET-MAD, and partly relaxed in r²SCAN with the channel's inner planes held. The barriers use this stack's line-up, HSE06 edges for the channel, and dielectric-dependent PBE0 edges for the vibrating glass. The channel is two mirrored halves, whose backs are capped with hydrogen and face each other across a gap.", "check_against_measurements": {"summary": "Barriers for holes were compared with 18 photoemission values from three groups, mostly of simple oxides on GaN. A change of insulator within one group's values was 0.63 eV off, against 1.03 eV for predicting no change, but among the metal oxides alone it was hardly better than predicting no change. Barriers for electrons failed the same check (1.6 eV off, no better than no change), and oxynitrides, the interface's own dipole and the other properties are unchecked.", "properties": {"barrier for holes": {"bar": "missed, with an error in a change of 0.63 eV, where 0.5 was allowed and predicting no change gives 1.03", "least_change_taken_as_resolved": "0.65 eV"}}, "failed": {"barrier for electrons": "an error in a change of 1.63 eV, against a bar of 0.50 and 1.60 for predicting no change"}}, "known_limit": "Against 12 measured cases on GaN and SiC, ten of this method's conduction edges were within about 0.8 eV, as often high as low. MgO's was about 3 eV too low, and that of an oxide of Al and Ti 1.5 eV too high. So a change in the barrier for electrons between insulators was no better than predicting none.", "caveats": ["By our own rule, a cell is partly crystallised if its cations' strongest Bragg peak is over half a perfect crystal's. Glassy ones have 0.15 to 0.4 of it, and some lie between.", "The hybrid's gaps of these glasses can miss those of real films by about 2 eV either way. Silica's is 9.9 eV against a measured 8.9 (Afanas'ev and Stesmans, 2000), and MgO's barriers on GaN are 2.3 eV for holes and 0.1 for electrons, against a measured 1.2 and 2.8 (Supardan and colleagues, 2019)."], "against_photoemission": "This very pair wasn't compared. In the check's HfO₂ on GaN, the barrier for holes is 0.31 eV above the median of 2 series of measurements (whose values span 1.3 eV). This design may miss by another amount.", "quench_ps": 13.8, "partly_crystallised": false, "strongest_bragg_peak_of_the_cations": 0.3, "barriers_ev": {"electrons": 1.615, "holes": 1.309}, "r2scan_gap_at_one_k_point_ev": 2.404, "largest_force_left_ev_angstrom": 0.057, "structure_from_learned_potential": {"lattice_angstrom": [[9.567, 5.524, 0.0], [-9.567, 5.524, 0.0], [0.0, 0.0, 44.647]], "sites_fractional": [["Ga", 0.9907, 0.5037, 0.6254], ["Ga", 0.1682, 0.8349, 0.6282], ["Ga", 0.0014, 0.0021, 0.628], ["Ga", 0.1662, 0.3306, 0.6273], ["Ga", 0.3288, 0.6642, 0.6274], ["Ga", 0.3356, 0.1681, 0.6282], ["Ga", 0.499, 0.5023, 0.6292], ["Ga", 0.6676, 0.8361, 0.6281], ["Ga", 0.5009, 0.0015, 0.6296], ["Ga", 0.6654, 0.3372, 0.6291], ["Ga", 0.8313, 0.6692, 0.6273], ["Ga", 0.8354, 0.1698, 0.6289], ["N", 0.1639, 0.6673, 0.6133], ["N", 0.3368, 0.0026, 0.6139], ["N", 0.1684, 0.1655, 0.6137], ["N", 0.3319, 0.4984, 0.6139], ["N", 0.4987, 0.8344, 0.6149], ["N", 0.4995, 0.3355, 0.6142], ["N", 0.6639, 0.6683, 0.6139], ["N", 0.8347, 0.0032, 0.614], ["N", 0.6662, 0.1693, 0.615], ["N", 0.8243, 0.5012, 0.6123], ["N", 0.0008, 0.8349, 0.6141], ["N", 0.0007, 0.3375, 0.6142], ["Ga", 0.1666, 0.6672, 0.5699], ["Ga", 0.3343, 0.0006, 0.5704], ["Ga", 0.1671, 0.1662, 0.57], ["Ga", 0.3336, 0.4996, 0.5703], ["Ga", 0.5, 0.834, 0.5707], ["Ga", 0.5002, 0.3338, 0.5706], ["Ga", 0.6659, 0.6665, 0.5703], ["Ga", 0.8335, 0.0005, 0.5703], ["Ga", 0.6664, 0.1671, 0.5709], ["Ga", 0.8312, 0.4998, 0.5693], ["Ga", 0.0004, 0.8335, 0.5703], ["Ga", 1.0, 0.3335, 0.5703], ["N", 0.0, 0.5, 0.5559], ["N", 0.1667, 0.8333, 0.5559], ["N", 0.0, 0.0, 0.5559], ["N", 0.1667, 0.3333, 0.5559], ["N", 0.3333, 0.6667, 0.5559], ["N", 0.3333, 0.1667, 0.5559], ["N", 0.5, 0.5, 0.5559], ["N", 0.6667, 0.8333, 0.5559], ["N", 0.5, 0.0, 0.5559], ["N", 0.6667, 0.3333, 0.5559], ["N", 0.8333, 0.6667, 0.5559], ["N", 0.8333, 0.1667, 0.5559], ["Ga", 0.0, 0.5, 0.5121], ["Ga", 0.1667, 0.8333, 0.5121], ["Ga", 0.0, 0.0, 0.5121], ["Ga", 0.1667, 0.3333, 0.5121], ["Ga", 0.3333, 0.6667, 0.5121], ["Ga", 0.3333, 0.1667, 0.5121], ["Ga", 0.5, 0.5, 0.5121], ["Ga", 0.6667, 0.8333, 0.5121], ["Ga", 0.5, 0.0, 0.5121], ["Ga", 0.6667, 0.3333, 0.5121], ["Ga", 0.8333, 0.6667, 0.5121], ["Ga", 0.8333, 0.1667, 0.5121], ["N", 0.1667, 0.6667, 0.4977], ["N", 0.3333, 1.0, 0.4977], ["N", 0.1667, 0.1667, 0.4977], ["N", 0.3333, 0.5, 0.4977], ["N", 0.5, 0.8333, 0.4977], ["N", 0.5, 0.3333, 0.4977], ["N", 0.6667, 0.6667, 0.4977], ["N", 0.8333, 1.0, 0.4977], ["N", 0.6667, 0.1667, 0.4977], ["N", 0.8333, 0.5, 0.4977], ["N", 0.0, 0.8333, 0.4977], ["N", 1.0, 0.3333, 0.4977], ["Ga", 0.1667, 0.6667, 0.4539], ["Ga", 0.3333, 1.0, 0.4539], ["Ga", 0.1667, 0.1667, 0.4539], ["Ga", 0.3333, 0.5, 0.4539], ["Ga", 0.5, 0.8333, 0.4539], ["Ga", 0.5, 0.3333, 0.4539], ["Ga", 0.6667, 0.6667, 0.4539], ["Ga", 0.8333, 1.0, 0.4539], ["Ga", 0.6667, 0.1667, 0.4539], ["Ga", 0.8333, 0.5, 0.4539], ["Ga", 0.0, 0.8333, 0.4539], ["Ga", 1.0, 0.3333, 0.4539], ["N", 0.0, 0.5, 0.4396], ["N", 0.1667, 0.8333, 0.4396], ["N", 0.0, 0.0, 0.4396], ["N", 0.1667, 0.3333, 0.4396], ["N", 0.3333, 0.6667, 0.4396], ["N", 0.3333, 0.1667, 0.4396], ["N", 0.5, 0.5, 0.4396], ["N", 0.6667, 0.8333, 0.4396], ["N", 0.5, 0.0, 0.4396], ["N", 0.6667, 0.3333, 0.4396], ["N", 0.8333, 0.6667, 0.4396], ["N", 0.8333, 0.1667, 0.4396], ["Ga", 0.0, 0.5, 0.3957], ["Ga", 0.1667, 0.8333, 0.3957], ["Ga", 0.0, 0.0, 0.3957], ["Ga", 0.1667, 0.3333, 0.3957], ["Ga", 0.3333, 0.6667, 0.3957], ["Ga", 0.3333, 0.1667, 0.3957], ["Ga", 0.5, 0.5, 0.3957], ["Ga", 0.6667, 0.8333, 0.3957], ["Ga", 0.5, 0.0, 0.3957], ["Ga", 0.6667, 0.3333, 0.3957], ["Ga", 0.8333, 0.6667, 0.3957], ["Ga", 0.8333, 0.1667, 0.3957], ["N", 0.1667, 0.6667, 0.3814], ["N", 0.3333, 1.0, 0.3814], ["N", 0.1667, 0.1667, 0.3814], ["N", 0.3333, 0.5, 0.3814], ["N", 0.5, 0.8333, 0.3814], ["N", 0.5, 0.3333, 0.3814], ["N", 0.6667, 0.6667, 0.3814], ["N", 0.8333, 1.0, 0.3814], ["N", 0.6667, 0.1667, 0.3814], ["N", 0.8333, 0.5, 0.3814], ["N", 0.0, 0.8333, 0.3814], ["N", 1.0, 0.3333, 0.3814], ["H", 0.3333, 1.0, 0.3586], ["H", 0.1667, 0.1667, 0.3586], ["H", 0.3333, 0.5, 0.3586], ["H", 0.5, 0.8333, 0.3586], ["H", 0.6667, 0.6667, 0.3586], ["H", 0.6667, 0.1667, 0.3586], ["H", 0.8333, 0.5, 0.3586], ["H", 0.0, 0.8333, 0.3586], ["H", 1.0, 0.3333, 0.3586], ["Ga", 0.995, 0.495, 0.9981], ["Ga", 0.164, 0.8288, 0.0001], ["Ga", 0.9998, 0.9961, 0.0013], ["Ga", 0.1653, 0.3281, 0.0044], ["Ga", 0.3262, 0.6616, 0.002], ["Ga", 0.3302, 0.1603, 0.0012], ["Ga", 0.4913, 0.4948, 0.0001], ["Ga", 0.6655, 0.8259, 0.9989], ["Ga", 0.4963, 0.99, 0.9997], ["Ga", 0.6639, 0.3325, 0.0], ["Ga", 0.8299, 0.6623, 0.9996], ["Ga", 0.8343, 0.1652, 0.9982], ["N", 0.1586, 0.6614, 0.0146], ["N", 0.3318, 0.9927, 0.0147], ["N", 0.1658, 0.1608, 0.0162], ["N", 0.3302, 0.4981, 0.0161], ["N", 0.498, 0.8267, 0.0142], ["N", 0.4956, 0.33, 0.0143], ["N", 0.6622, 0.6585, 0.0141], ["N", 0.8323, 0.9982, 0.0135], ["N", 0.6647, 0.162, 0.0124], ["N", 0.8306, 0.4959, 0.0143], ["N", 0.9973, 0.8288, 0.0143], ["N", 0.9965, 0.331, 0.0142], ["Ga", 0.1649, 0.6658, 0.0582], ["Ga", 0.3334, 0.9987, 0.0582], ["Ga", 0.1669, 0.1654, 0.0592], ["Ga", 0.334, 0.5005, 0.0591], ["Ga", 0.5004, 0.8329, 0.058], ["Ga", 0.4997, 0.3333, 0.0581], ["Ga", 0.6663, 0.6657, 0.0578], ["Ga", 0.8331, 0.0002, 0.0576], ["Ga", 0.6668, 0.1661, 0.0573], ["Ga", 0.8334, 0.4998, 0.0578], ["Ga", 0.9998, 0.8326, 0.0581], ["Ga", 0.9986, 0.3335, 0.0581], ["N", 0.0, 0.5, 0.0725], ["N", 0.1667, 0.8333, 0.0725], ["N", 0.0, 0.0, 0.0725], ["N", 0.1667, 0.3333, 0.0725], ["N", 0.3333, 0.6667, 0.0725], ["N", 0.3333, 0.1667, 0.0725], ["N", 0.5, 0.5, 0.0725], ["N", 0.6667, 0.8333, 0.0725], ["N", 0.5, 0.0, 0.0725], ["N", 0.6667, 0.3333, 0.0725], ["N", 0.8333, 0.6667, 0.0725], ["N", 0.8333, 0.1667, 0.0725], ["Ga", 0.0, 0.5, 0.1163], ["Ga", 0.1667, 0.8333, 0.1163], ["Ga", 0.0, 0.0, 0.1163], ["Ga", 0.1667, 0.3333, 0.1163], ["Ga", 0.3333, 0.6667, 0.1163], ["Ga", 0.3333, 0.1667, 0.1163], ["Ga", 0.5, 0.5, 0.1163], ["Ga", 0.6667, 0.8333, 0.1163], ["Ga", 0.5, 0.0, 0.1163], ["Ga", 0.6667, 0.3333, 0.1163], ["Ga", 0.8333, 0.6667, 0.1163], ["Ga", 0.8333, 0.1667, 0.1163], ["N", 0.1667, 0.6667, 0.1307], ["N", 0.3333, 1.0, 0.1307], ["N", 0.1667, 0.1667, 0.1307], ["N", 0.3333, 0.5, 0.1307], ["N", 0.5, 0.8333, 0.1307], ["N", 0.5, 0.3333, 0.1307], ["N", 0.6667, 0.6667, 0.1307], ["N", 0.8333, 1.0, 0.1307], ["N", 0.6667, 0.1667, 0.1307], ["N", 0.8333, 0.5, 0.1307], ["N", 0.0, 0.8333, 0.1307], ["N", 1.0, 0.3333, 0.1307], ["Ga", 0.1667, 0.6667, 0.1745], ["Ga", 0.3333, 1.0, 0.1745], ["Ga", 0.1667, 0.1667, 0.1745], ["Ga", 0.3333, 0.5, 0.1745], ["Ga", 0.5, 0.8333, 0.1745], ["Ga", 0.5, 0.3333, 0.1745], ["Ga", 0.6667, 0.6667, 0.1745], ["Ga", 0.8333, 1.0, 0.1745], ["Ga", 0.6667, 0.1667, 0.1745], ["Ga", 0.8333, 0.5, 0.1745], ["Ga", 0.0, 0.8333, 0.1745], ["Ga", 1.0, 0.3333, 0.1745], ["N", 0.0, 0.5, 0.1888], ["N", 0.1667, 0.8333, 0.1888], ["N", 0.0, 0.0, 0.1888], ["N", 0.1667, 0.3333, 0.1888], ["N", 0.3333, 0.6667, 0.1888], ["N", 0.3333, 0.1667, 0.1888], ["N", 0.5, 0.5, 0.1888], ["N", 0.6667, 0.8333, 0.1888], ["N", 0.5, 0.0, 0.1888], ["N", 0.6667, 0.3333, 0.1888], ["N", 0.8333, 0.6667, 0.1888], ["N", 0.8333, 0.1667, 0.1888], ["Ga", 0.0, 0.5, 0.2327], ["Ga", 0.1667, 0.8333, 0.2327], ["Ga", 0.0, 0.0, 0.2327], ["Ga", 0.1667, 0.3333, 0.2327], ["Ga", 0.3333, 0.6667, 0.2327], ["Ga", 0.3333, 0.1667, 0.2327], ["Ga", 0.5, 0.5, 0.2327], ["Ga", 0.6667, 0.8333, 0.2327], ["Ga", 0.5, 0.0, 0.2327], ["Ga", 0.6667, 0.3333, 0.2327], ["Ga", 0.8333, 0.6667, 0.2327], ["Ga", 0.8333, 0.1667, 0.2327], ["N", 0.1667, 0.6667, 0.247], ["N", 0.3333, 1.0, 0.247], ["N", 0.1667, 0.1667, 0.247], ["N", 0.3333, 0.5, 0.247], ["N", 0.5, 0.8333, 0.247], ["N", 0.5, 0.3333, 0.247], ["N", 0.6667, 0.6667, 0.247], ["N", 0.8333, 1.0, 0.247], ["N", 0.6667, 0.1667, 0.247], ["N", 0.8333, 0.5, 0.247], ["N", 0.0, 0.8333, 0.247], ["N", 1.0, 0.3333, 0.247], ["H", 0.3333, 1.0, 0.2699], ["H", 0.1667, 0.1667, 0.2699], ["H", 0.3333, 0.5, 0.2699], ["H", 0.5, 0.8333, 0.2699], ["H", 0.6667, 0.6667, 0.2699], ["H", 0.6667, 0.1667, 0.2699], ["H", 0.8333, 0.5, 0.2699], ["H", 0.0, 0.8333, 0.2699], ["H", 1.0, 0.3333, 0.2699], ["O", 0.8394, 0.3652, 0.7187], ["O", 0.7192, 0.2458, 0.7839], ["Hf", 0.4882, 0.3491, 0.6973], ["O", 0.4632, 0.8136, 0.8343], ["Hf", 0.1745, 0.9969, 0.9305], ["O", 0.5237, 0.6252, 0.8305], ["O", 0.6742, 0.7787, 0.7837], ["Hf", 0.1338, 0.0073, 0.7607], ["O", 0.4804, 0.5451, 0.7576], ["O", 0.1845, 0.1605, 0.9087], ["La", 0.6657, 0.9454, 0.9237], ["O", 0.7197, 0.1014, 0.7344], ["O", 0.9067, 0.0049, 0.8434], ["O", 0.0684, 0.3007, 0.7315], ["Hf", 0.183, 0.7077, 0.7496], ["O", 0.013, 0.3383, 0.825], ["O", 0.6675, 0.1062, 0.8526], ["O", 0.316, 0.4401, 0.891], ["O", 0.9997, 0.8364, 0.9067], ["Hf", 0.272, 0.4146, 0.7554], ["Hf", 0.7728, 0.9596, 0.7601], ["O", 0.5628, 0.498, 0.8755], ["O", 0.4509, 0.8645, 0.8878], ["O", 0.2854, 0.6397, 0.9612], ["Hf", 0.9616, 0.7702, 0.8085], ["O", 0.7354, 0.4114, 0.8389], ["Hf", 0.2952, 0.4894, 0.9367], ["O", 0.675, 0.8168, 0.959], ["O", 0.2739, 0.5874, 0.7329], ["Hf", 0.6915, 0.1892, 0.6953], ["O", 0.6758, 0.1727, 0.9146], ["O", 0.1586, 0.8199, 0.9572], ["O", 0.5601, 0.9149, 0.7712], ["O", 0.0339, 0.492, 0.772], ["Hf", 0.8919, 0.3008, 0.757], ["O", 0.9714, 0.4888, 0.9564], ["Hf", 0.4714, 0.7135, 0.796], ["O", 0.9407, 0.9418, 0.7818], ["O", 0.9339, 0.0172, 0.7256], ["Hf", 0.3246, 0.7954, 0.9274], ["O", 0.3102, 0.3118, 0.7197], ["O", 0.6686, 0.7865, 0.8844], ["O", 0.3646, 0.1047, 0.8571], ["Hf", 0.3429, 0.145, 0.8127], ["O", 0.1734, 0.3205, 0.9635], ["Hf", 0.6483, 0.531, 0.8346], ["O", 0.3447, 0.0898, 0.7684], ["O", 0.6807, 0.7981, 0.727], ["Hf", 0.4694, 0.9907, 0.8524], ["O", 0.3422, 0.8738, 0.7279], ["La", 0.6395, 0.5248, 0.9264], ["O", 0.6544, 0.4751, 0.7238], ["Hf", 0.4591, 0.6822, 0.8695], ["O", 0.1456, 0.3002, 0.6684], ["O", 0.4685, 0.0588, 0.8093], ["O", 0.5114, 0.0113, 0.673], ["Hf", 0.6885, 0.6362, 0.7535], ["O", 0.0757, 0.3591, 0.9153], ["O", 0.8924, 0.0355, 0.9051], ["Hf", 0.8649, 0.3397, 0.9211], ["O", 0.2861, 0.7294, 0.7887], ["O", 0.3316, 0.1279, 0.9607], ["Hf", 0.0329, 0.1311, 0.8131], ["O", 0.8629, 0.179, 0.9554], ["O", 0.4865, 0.9703, 0.9573], ["O", 0.9542, 0.5142, 0.6651], ["O", 0.2028, 0.8587, 0.668], ["O", 0.4545, 0.4874, 0.9583], ["Hf", 0.8013, 0.2839, 0.8352], ["Hf", 0.3745, 0.2982, 0.8741], ["O", 0.9092, 0.3319, 0.8757], ["O", 0.8384, 0.658, 0.9585], ["O", 0.678, 0.8374, 0.6696], ["O", 0.1504, 0.6679, 0.9087], ["O", 0.1779, 0.2454, 0.8482], ["O", 0.8954, 0.1461, 0.783], ["O", 0.7752, 0.6094, 0.7913], ["Hf", 0.8512, 0.5536, 0.6998], ["O", 0.0358, 0.0165, 0.96], ["Hf", 0.3273, 0.9994, 0.6953], ["O", 0.287, 0.5067, 0.7951], ["Hf", 0.8374, 0.847, 0.6943], ["O", 0.1944, 0.2129, 0.7797], ["O", 0.3545, 0.1737, 0.6703], ["Hf", 0.1159, 0.3709, 0.8691], ["O", 0.479, 0.2843, 0.9088], ["La", 0.4776, 0.7745, 0.702], ["O", 0.8302, 0.1817, 0.6696], ["O", 0.3172, 0.6453, 0.6682], ["Hf", 0.0286, 0.1674, 0.9356], ["Hf", 0.5371, 0.083, 0.7647], ["O", 0.0438, 0.6298, 0.7171], ["O", 0.0866, 0.8095, 0.7686], ["Hf", 0.8718, 0.8781, 0.8769], ["Hf", 0.1426, 0.5603, 0.8126], ["O", 0.0462, 0.6649, 0.8231], ["O", 0.4266, 0.6774, 0.9163], ["O", 0.8328, 0.6848, 0.6688], ["O", 0.8327, 0.4974, 0.9091], ["O", 0.6619, 0.3424, 0.6723], ["O", 0.8363, 0.7219, 0.846], ["O", 0.233, 0.5647, 0.854], ["O", 0.4982, 0.4899, 0.6702], ["O", 0.8624, 0.721, 0.725], ["Hf", 0.5062, 0.1572, 0.9359], ["Hf", 0.1081, 0.1662, 0.7018], ["O", 0.335, 0.9848, 0.9133], ["O", 0.1359, 0.9975, 0.8147], ["O", 0.1777, 0.0293, 0.717], ["O", 0.6458, 0.3302, 0.9588], ["La", 0.1073, 0.4742, 0.6914], ["Hf", 0.9879, 0.66, 0.9312], ["O", 0.5134, 0.1648, 0.7206], ["O", 0.9978, 0.0052, 0.6699], ["O", 0.4529, 0.342, 0.828]]}, "structure_after_r2scan": {"lattice_angstrom": [[9.567, 5.524, 0.0], [-9.567, 5.524, 0.0], [0.0, 0.0, 44.647]], "sites_fractional": [["Ga", 0.994, 0.5052, 0.6256], ["Ga", 0.1711, 0.8361, 0.6285], ["Ga", 0.0045, 0.004, 0.628], ["Ga", 0.1688, 0.3324, 0.6273], ["Ga", 0.3338, 0.6671, 0.6278], ["Ga", 0.3389, 0.17, 0.6281], ["Ga", 0.502, 0.5033, 0.6292], ["Ga", 0.6713, 0.8373, 0.6284], ["Ga", 0.5043, 0.0031, 0.6296], ["Ga", 0.6682, 0.3384, 0.6289], ["Ga", 0.8345, 0.6712, 0.6275], ["Ga", 0.8381, 0.1709, 0.6286], ["N", 0.1677, 0.6688, 0.6135], ["N", 0.3395, 0.004, 0.6141], ["N", 0.1713, 0.1674, 0.6138], ["N", 0.3349, 0.5004, 0.614], ["N", 0.5028, 0.8365, 0.6149], ["N", 0.5025, 0.3369, 0.6141], ["N", 0.6671, 0.6698, 0.6139], ["N", 0.8376, 0.0044, 0.614], ["N", 0.6691, 0.1709, 0.6148], ["N", 0.8278, 0.5032, 0.6125], ["N", 0.004, 0.8368, 0.6142], ["N", 0.0033, 0.339, 0.6141], ["Ga", 0.1672, 0.6674, 0.5701], ["Ga", 0.3346, 0.0007, 0.5705], ["Ga", 0.1675, 0.1665, 0.5701], ["Ga", 0.3339, 0.5, 0.5704], ["Ga", 0.5006, 0.8343, 0.5707], ["Ga", 0.5006, 0.334, 0.5705], ["Ga", 0.6664, 0.6668, 0.5704], ["Ga", 0.8338, 0.0006, 0.5704], ["Ga", 0.6666, 0.1672, 0.5709], ["Ga", 0.8317, 0.5001, 0.5695], ["Ga", 0.0008, 0.8338, 0.5704], ["Ga", 0.0004, 0.3338, 0.5703], ["N", 0.0, 0.5, 0.5559], ["N", 0.1667, 0.8333, 0.5559], ["N", 0.0, 0.0, 0.5559], ["N", 0.1667, 0.3333, 0.5559], ["N", 0.3333, 0.6667, 0.5559], ["N", 0.3333, 0.1667, 0.5559], ["N", 0.5, 0.5, 0.5559], ["N", 0.6667, 0.8333, 0.5559], ["N", 0.5, 0.0, 0.5559], ["N", 0.6667, 0.3333, 0.5559], ["N", 0.8333, 0.6667, 0.5559], ["N", 0.8333, 0.1667, 0.5559], ["Ga", 0.0, 0.5, 0.5121], ["Ga", 0.1667, 0.8333, 0.5121], ["Ga", 0.0, 0.0, 0.5121], ["Ga", 0.1667, 0.3333, 0.5121], ["Ga", 0.3333, 0.6667, 0.5121], ["Ga", 0.3333, 0.1667, 0.5121], ["Ga", 0.5, 0.5, 0.5121], ["Ga", 0.6667, 0.8333, 0.5121], ["Ga", 0.5, 0.0, 0.5121], ["Ga", 0.6667, 0.3333, 0.5121], ["Ga", 0.8333, 0.6667, 0.5121], ["Ga", 0.8333, 0.1667, 0.5121], ["N", 0.1667, 0.6667, 0.4977], ["N", 0.3333, 1.0, 0.4977], ["N", 0.1667, 0.1667, 0.4977], ["N", 0.3333, 0.5, 0.4977], ["N", 0.5, 0.8333, 0.4977], ["N", 0.5, 0.3333, 0.4977], ["N", 0.6667, 0.6667, 0.4977], ["N", 0.8333, 1.0, 0.4977], ["N", 0.6667, 0.1667, 0.4977], ["N", 0.8333, 0.5, 0.4977], ["N", 0.0, 0.8333, 0.4977], ["N", 1.0, 0.3333, 0.4977], ["Ga", 0.1667, 0.6667, 0.4539], ["Ga", 0.3333, 1.0, 0.4539], ["Ga", 0.1667, 0.1667, 0.4539], ["Ga", 0.3333, 0.5, 0.4539], ["Ga", 0.5, 0.8333, 0.4539], ["Ga", 0.5, 0.3333, 0.4539], ["Ga", 0.6667, 0.6667, 0.4539], ["Ga", 0.8333, 1.0, 0.4539], ["Ga", 0.6667, 0.1667, 0.4539], ["Ga", 0.8333, 0.5, 0.4539], ["Ga", 0.0, 0.8333, 0.4539], ["Ga", 1.0, 0.3333, 0.4539], ["N", 0.0, 0.5, 0.4396], ["N", 0.1667, 0.8333, 0.4396], ["N", 0.0, 0.0, 0.4396], ["N", 0.1667, 0.3333, 0.4396], ["N", 0.3333, 0.6667, 0.4396], ["N", 0.3333, 0.1667, 0.4396], ["N", 0.5, 0.5, 0.4396], ["N", 0.6667, 0.8333, 0.4396], ["N", 0.5, 0.0, 0.4396], ["N", 0.6667, 0.3333, 0.4396], ["N", 0.8333, 0.6667, 0.4396], ["N", 0.8333, 0.1667, 0.4396], ["Ga", 0.0, 0.5, 0.3957], ["Ga", 0.1667, 0.8333, 0.3957], ["Ga", 0.0, 0.0, 0.3957], ["Ga", 0.1667, 0.3333, 0.3957], ["Ga", 0.3333, 0.6667, 0.3957], ["Ga", 0.3333, 0.1667, 0.3957], ["Ga", 0.5, 0.5, 0.3957], ["Ga", 0.6667, 0.8333, 0.3957], ["Ga", 0.5, 0.0, 0.3957], ["Ga", 0.6667, 0.3333, 0.3957], ["Ga", 0.8333, 0.6667, 0.3957], ["Ga", 0.8333, 0.1667, 0.3957], ["N", 0.1667, 0.6667, 0.3814], ["N", 0.3333, 1.0, 0.3814], ["N", 0.1667, 0.1667, 0.3814], ["N", 0.3333, 0.5, 0.3814], ["N", 0.5, 0.8333, 0.3814], ["N", 0.5, 0.3333, 0.3814], ["N", 0.6667, 0.6667, 0.3814], ["N", 0.8333, 1.0, 0.3814], ["N", 0.6667, 0.1667, 0.3814], ["N", 0.8333, 0.5, 0.3814], ["N", 0.0, 0.8333, 0.3814], ["N", 1.0, 0.3333, 0.3814], ["H", 0.3333, 1.0, 0.3586], ["H", 0.1667, 0.1667, 0.3586], ["H", 0.3333, 0.5, 0.3586], ["H", 0.5, 0.8333, 0.3586], ["H", 0.6667, 0.6667, 0.3586], ["H", 0.6667, 0.1667, 0.3586], ["H", 0.8333, 0.5, 0.3586], ["H", 0.0, 0.8333, 0.3586], ["H", 1.0, 0.3333, 0.3586], ["Ga", 0.9958, 0.4964, 0.998], ["Ga", 0.1647, 0.8305, 0.0001], ["Ga", 0.0006, 0.9981, 0.0013], ["Ga", 0.1663, 0.3302, 0.0042], ["Ga", 0.3272, 0.6637, 0.0018], ["Ga", 0.3311, 0.1621, 0.0012], ["Ga", 0.4923, 0.4969, 0.0001], ["Ga", 0.6662, 0.8275, 0.999], ["Ga", 0.4972, 0.9921, 0.9995], ["Ga", 0.6642, 0.3341, 0.0002], ["Ga", 0.8311, 0.6639, 0.9996], ["Ga", 0.8354, 0.1669, 0.9981], ["N", 0.1595, 0.6629, 0.0145], ["N", 0.3326, 0.9943, 0.0147], ["N", 0.1668, 0.1629, 0.0161], ["N", 0.3312, 0.5002, 0.016], ["N", 0.4987, 0.8286, 0.0142], ["N", 0.496, 0.3318, 0.0144], ["N", 0.6634, 0.6601, 0.0142], ["N", 0.8332, 0.9999, 0.0136], ["N", 0.6658, 0.1637, 0.0125], ["N", 0.8318, 0.4975, 0.0143], ["N", 0.9983, 0.8307, 0.0142], ["N", 0.9975, 0.3326, 0.0142], ["Ga", 0.1649, 0.6659, 0.0581], ["Ga", 0.3333, 0.9988, 0.0582], ["Ga", 0.1669, 0.1657, 0.0591], ["Ga", 0.334, 0.5007, 0.059], ["Ga", 0.5003, 0.833, 0.0579], ["Ga", 0.4996, 0.3336, 0.0581], ["Ga", 0.6664, 0.6658, 0.0578], ["Ga", 0.8332, 0.0004, 0.0576], ["Ga", 0.6668, 0.1662, 0.0572], ["Ga", 0.8336, 0.5, 0.0578], ["Ga", 0.9998, 0.8327, 0.058], ["Ga", 0.9986, 0.3336, 0.058], ["N", 0.0, 0.5, 0.0725], ["N", 0.1667, 0.8333, 0.0725], ["N", 0.0, 0.0, 0.0725], ["N", 0.1667, 0.3333, 0.0725], ["N", 0.3333, 0.6667, 0.0725], ["N", 0.3333, 0.1667, 0.0725], ["N", 0.5, 0.5, 0.0725], ["N", 0.6667, 0.8333, 0.0725], ["N", 0.5, 0.0, 0.0725], ["N", 0.6667, 0.3333, 0.0725], ["N", 0.8333, 0.6667, 0.0725], ["N", 0.8333, 0.1667, 0.0725], ["Ga", 0.0, 0.5, 0.1163], ["Ga", 0.1667, 0.8333, 0.1163], ["Ga", 0.0, 0.0, 0.1163], ["Ga", 0.1667, 0.3333, 0.1163], ["Ga", 0.3333, 0.6667, 0.1163], ["Ga", 0.3333, 0.1667, 0.1163], ["Ga", 0.5, 0.5, 0.1163], ["Ga", 0.6667, 0.8333, 0.1163], ["Ga", 0.5, 0.0, 0.1163], ["Ga", 0.6667, 0.3333, 0.1163], ["Ga", 0.8333, 0.6667, 0.1163], ["Ga", 0.8333, 0.1667, 0.1163], ["N", 0.1667, 0.6667, 0.1307], ["N", 0.3333, 1.0, 0.1307], ["N", 0.1667, 0.1667, 0.1307], ["N", 0.3333, 0.5, 0.1307], ["N", 0.5, 0.8333, 0.1307], ["N", 0.5, 0.3333, 0.1307], ["N", 0.6667, 0.6667, 0.1307], ["N", 0.8333, 1.0, 0.1307], ["N", 0.6667, 0.1667, 0.1307], ["N", 0.8333, 0.5, 0.1307], ["N", 0.0, 0.8333, 0.1307], ["N", 1.0, 0.3333, 0.1307], ["Ga", 0.1667, 0.6667, 0.1745], ["Ga", 0.3333, 1.0, 0.1745], ["Ga", 0.1667, 0.1667, 0.1745], ["Ga", 0.3333, 0.5, 0.1745], ["Ga", 0.5, 0.8333, 0.1745], ["Ga", 0.5, 0.3333, 0.1745], ["Ga", 0.6667, 0.6667, 0.1745], ["Ga", 0.8333, 1.0, 0.1745], ["Ga", 0.6667, 0.1667, 0.1745], ["Ga", 0.8333, 0.5, 0.1745], ["Ga", 0.0, 0.8333, 0.1745], ["Ga", 1.0, 0.3333, 0.1745], ["N", 0.0, 0.5, 0.1888], ["N", 0.1667, 0.8333, 0.1888], ["N", 0.0, 0.0, 0.1888], ["N", 0.1667, 0.3333, 0.1888], ["N", 0.3333, 0.6667, 0.1888], ["N", 0.3333, 0.1667, 0.1888], ["N", 0.5, 0.5, 0.1888], ["N", 0.6667, 0.8333, 0.1888], ["N", 0.5, 0.0, 0.1888], ["N", 0.6667, 0.3333, 0.1888], ["N", 0.8333, 0.6667, 0.1888], ["N", 0.8333, 0.1667, 0.1888], ["Ga", 0.0, 0.5, 0.2327], ["Ga", 0.1667, 0.8333, 0.2327], ["Ga", 0.0, 0.0, 0.2327], ["Ga", 0.1667, 0.3333, 0.2327], ["Ga", 0.3333, 0.6667, 0.2327], ["Ga", 0.3333, 0.1667, 0.2327], ["Ga", 0.5, 0.5, 0.2327], ["Ga", 0.6667, 0.8333, 0.2327], ["Ga", 0.5, 0.0, 0.2327], ["Ga", 0.6667, 0.3333, 0.2327], ["Ga", 0.8333, 0.6667, 0.2327], ["Ga", 0.8333, 0.1667, 0.2327], ["N", 0.1667, 0.6667, 0.247], ["N", 0.3333, 1.0, 0.247], ["N", 0.1667, 0.1667, 0.247], ["N", 0.3333, 0.5, 0.247], ["N", 0.5, 0.8333, 0.247], ["N", 0.5, 0.3333, 0.247], ["N", 0.6667, 0.6667, 0.247], ["N", 0.8333, 1.0, 0.247], ["N", 0.6667, 0.1667, 0.247], ["N", 0.8333, 0.5, 0.247], ["N", 0.0, 0.8333, 0.247], ["N", 1.0, 0.3333, 0.247], ["H", 0.3333, 1.0, 0.2699], ["H", 0.1667, 0.1667, 0.2699], ["H", 0.3333, 0.5, 0.2699], ["H", 0.5, 0.8333, 0.2699], ["H", 0.6667, 0.6667, 0.2699], ["H", 0.6667, 0.1667, 0.2699], ["H", 0.8333, 0.5, 0.2699], ["H", 0.0, 0.8333, 0.2699], ["H", 1.0, 0.3333, 0.2699], ["O", 0.8468, 0.3701, 0.718], ["O", 0.7224, 0.2502, 0.782], ["Hf", 0.4969, 0.3522, 0.6974], ["O", 0.4743, 0.8218, 0.8337], ["Hf", 0.1768, 0.0011, 0.9306], ["O", 0.532, 0.6306, 0.8309], ["O", 0.6866, 0.7852, 0.784], ["Hf", 0.1394, 0.0151, 0.76], ["O", 0.4904, 0.5546, 0.7579], ["O", 0.1813, 0.1603, 0.909], ["La", 0.669, 0.9501, 0.9238], ["O", 0.7264, 0.1037, 0.7335], ["O", 0.9207, 0.0172, 0.8441], ["O", 0.078, 0.308, 0.7312], ["Hf", 0.1925, 0.7164, 0.75], ["O", 0.0264, 0.3429, 0.8255], ["O", 0.6762, 0.1135, 0.8515], ["O", 0.3278, 0.4444, 0.8911], ["O", 0.0007, 0.8393, 0.907], ["Hf", 0.2807, 0.4214, 0.7554], ["Hf", 0.7824, 0.9663, 0.7606], ["O", 0.5796, 0.4993, 0.8744], ["O", 0.4587, 0.8744, 0.8874], ["O", 0.2914, 0.6452, 0.961], ["Hf", 0.9745, 0.7809, 0.8087], ["O", 0.751, 0.4201, 0.8379], ["Hf", 0.2996, 0.4943, 0.9363], ["O", 0.6767, 0.8205, 0.9593], ["O", 0.2832, 0.5957, 0.7332], ["Hf", 0.6985, 0.193, 0.695], ["O", 0.6801, 0.18, 0.9145], ["O", 0.1599, 0.8225, 0.9575], ["O", 0.5684, 0.9179, 0.7706], ["O", 0.0387, 0.4946, 0.7728], ["Hf", 0.897, 0.3066, 0.7565], ["O", 0.9753, 0.4917, 0.9563], ["Hf", 0.4824, 0.7174, 0.7956], ["O", 0.9502, 0.9519, 0.7826], ["O", 0.9483, 0.0232, 0.7266], ["Hf", 0.3278, 0.8005, 0.9269], ["O", 0.3202, 0.3191, 0.7198], ["O", 0.6743, 0.7889, 0.8849], ["O", 0.3793, 0.1167, 0.8562], ["Hf", 0.3527, 0.1524, 0.8116], ["O", 0.1768, 0.3263, 0.9635], ["Hf", 0.6622, 0.5394, 0.8335], ["O", 0.3526, 0.0991, 0.7675], ["O", 0.6934, 0.8055, 0.7274], ["Hf", 0.4786, 0.9981, 0.8513], ["O", 0.3527, 0.883, 0.7287], ["La", 0.6418, 0.5306, 0.9262], ["O", 0.6633, 0.4815, 0.7235], ["Hf", 0.4658, 0.6929, 0.8689], ["O", 0.1529, 0.3071, 0.6683], ["O", 0.4727, 0.0594, 0.8081], ["O", 0.5168, 0.0133, 0.6728], ["Hf", 0.6992, 0.6426, 0.7533], ["O", 0.0842, 0.3655, 0.9152], ["O", 0.8942, 0.0411, 0.905], ["Hf", 0.8701, 0.3445, 0.9205], ["O", 0.2947, 0.7338, 0.7889], ["O", 0.3339, 0.1317, 0.9608], ["Hf", 0.0428, 0.1414, 0.8132], ["O", 0.8646, 0.1807, 0.9556], ["O", 0.4893, 0.9749, 0.9573], ["O", 0.9624, 0.5192, 0.6654], ["O", 0.2062, 0.8608, 0.6683], ["O", 0.4585, 0.4936, 0.9585], ["Hf", 0.8147, 0.291, 0.8353], ["Hf", 0.3911, 0.3095, 0.8722], ["O", 0.9191, 0.3375, 0.8755], ["O", 0.8403, 0.6601, 0.9586], ["O", 0.6861, 0.8407, 0.6698], ["O", 0.1531, 0.6732, 0.9085], ["O", 0.1948, 0.2553, 0.8476], ["O", 0.9012, 0.1542, 0.7834], ["O", 0.7888, 0.6183, 0.7909], ["Hf", 0.8612, 0.5597, 0.6999], ["O", 0.0374, 0.0209, 0.9603], ["Hf", 0.3337, 0.003, 0.695], ["O", 0.2953, 0.5121, 0.7951], ["Hf", 0.8471, 0.8527, 0.6943], ["O", 0.2022, 0.2208, 0.7794], ["O", 0.3597, 0.177, 0.6702], ["Hf", 0.1285, 0.3763, 0.8691], ["O", 0.4802, 0.2898, 0.9091], ["La", 0.4891, 0.7822, 0.7032], ["O", 0.8344, 0.1825, 0.6692], ["O", 0.3297, 0.6549, 0.6687], ["Hf", 0.0324, 0.172, 0.9355], ["Hf", 0.5409, 0.0846, 0.7638], ["O", 0.0515, 0.6336, 0.718], ["O", 0.0973, 0.8195, 0.7684], ["Hf", 0.8774, 0.8849, 0.8771], ["Hf", 0.1516, 0.5665, 0.8127], ["O", 0.0603, 0.6765, 0.8232], ["O", 0.4285, 0.6831, 0.9154], ["O", 0.8408, 0.6904, 0.6689], ["O", 0.8365, 0.5007, 0.9092], ["O", 0.6679, 0.3447, 0.6717], ["O", 0.8469, 0.7326, 0.8455], ["O", 0.2424, 0.5711, 0.8542], ["O", 0.5053, 0.4908, 0.67], ["O", 0.873, 0.7277, 0.7252], ["Hf", 0.509, 0.163, 0.9355], ["Hf", 0.1181, 0.1735, 0.7016], ["O", 0.3368, 0.9894, 0.9132], ["O", 0.1468, 0.0053, 0.8143], ["O", 0.1874, 0.0358, 0.7165], ["O", 0.6445, 0.3332, 0.9593], ["La", 0.1196, 0.4836, 0.6916], ["Hf", 0.9906, 0.6644, 0.931], ["O", 0.5203, 0.1711, 0.7197], ["O", 0.0053, 0.0108, 0.6699], ["O", 0.4699, 0.3513, 0.8259]]}, "definitions": "The barrier for holes is the channel's valence edge less the insulator's, and that for electrons is the insulator's conduction edge less the channel's. By our own rule, the glass's valence edge passes over one filled level for every 20 anions, which in oxides usually puts it 0.2 to 0.7 eV under the highest, and with nitrogen can put it further. Its conduction edge passes over up to as many empty levels that are spread over fewer than ten atoms.", "run_times": ["r²SCAN and HSE06 on the channel's crystal (4 atoms): 11 s on 16 vCPUs (Intel Xeon).", "melt, quench and vibrations of the glass with PET-MAD, 6 runs (106 atoms): 1,339 to 1,938 s each on 4 vCPUs (AMD EPYC).", "r²SCAN relaxation of the glass in the DFT code, 6 runs (106 atoms): 173 to 441 s each on 16 vCPUs (AMD EPYC, Intel Xeon).", "levels of the glass in the DFT code, once with HSE06 and twice with dielectric-dependent PBE0, 6 runs (106 atoms): 516 to 2,639 s each on 16 vCPUs (AMD EPYC, Intel Xeon).", "melt and quench of the insulator on the channel with PET-MAD, 10 runs (283 atoms): 720 to 1,614 s each on 16 vCPUs (AMD EPYC, Intel Xeon).", "r²SCAN relaxation of the stack in the DFT code, 10 runs (373 atoms): 406 to 977 s each on 16 vCPUs (AMD EPYC, Intel Xeon)."]}